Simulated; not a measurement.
{"formula": "VCo10B3", "space_group": "Fm-3m", "property": "relaxed structure and formation energy", "method": {"name": "r²SCAN", "program": "dft", "known_error": "On magnetic metals in our tests, it missed measured formation enthalpies by 0.08 eV per atom and volumes by 2% on average. Its competing phases and elements may have used any of our builds. Put on one zero, their energies agreed within 0.13 meV per atom in nine of ten, but about one magnetic run in fifty ended in another state."}, "notes": ["A learned potential took the relaxation's first steps, and DFT finished it. No distortion of lower symmetry was looked for, except any that an order of spins or orbitals brings, so the crystal may be unstable against one.", "The hull is built from a list of measured and predicted phases of these elements, in the same method. Most of those were relaxed by a learned potential and then loosely by DFT, which in a few left the potential's cell as it was.", "In our tests the cohesive energies of 22 transition metals missed by 0.4 eV per atom on average, and a compound carries its elements' errors in proportion.", "The states at the Fermi level are averaged over about 0.1 eV.", "A label such as Co1 counts that element's sites, in the structure's order.", "The formation energy is relative to bcc V, ferromagnetic fcc Co (lower in r²SCAN than its usual form) and α-rhombohedral B.", "Our list of phases has no other structure of this formula, so none was compared.", "r²SCAN puts the magnetic metals Cr, Fe and Co too low in energy beside many of their compounds, so one that has been made can seem unstable, most of all where that element is among its competing phases. In our tests, the formation energies of CoSb, Co₂P, Zr₂Co, HfCo₂, FeGe, FeSi and Cr₃Si lay about 0.1 to 0.2 eV per atom above measured ones, but those of Pt's alloys with Cr or Fe (CrPt₃, FePt, FePt₃ and Fe₃Pt) lay about as far below.", "r²SCAN can give a metal moments that are too large, or that the real one lacks, and can choose the wrong order."], "values": {"formation_energy_eV_per_atom": -0.142, "energy_above_hull_meV_per_atom": 73, "cohesive_energy_eV_per_atom": 5.18, "band_gap_eV": 0.0, "states_at_fermi_level_per_eV_per_atom": 0.46, "unenhanced_sommerfeld_coefficient_mJ_per_K2_per_mol_of_atoms": 1.09, "density_g_per_cm3": 8.15, "volume_Å3_per_atom": 9.79, "magnetic_order": "ferrimagnetic", "kind_of_order_is_decided_in_this_method": true, "net_moment_μB_per_formula_unit": 10.74, "dimensions_of_bonding": 3, "is_polar": false, "nearest_neighbours_Å": {"Co–B": 2.06, "V–Co": 2.33}, "neighbours": {"V": "16 Co (4 at 2.33 and 12 at 2.83 Å)", "Co1": "3 B at 2.06 Å, 1 V at 2.33 Å and 9 Co (3 at 2.46 and 6 at 2.55 Å)", "Co2": "2 B at 2.06 Å (153° apart), 9 Co (1 at 2.32, 4 at 2.48 and 4 at 2.55 Å) and 2 V at 2.83 Å", "B": "8 Co at 2.06 Å [BCo₈ square antiprism]"}, "lowest_mixture_of_other_formulas": [{"formula": "Co", "share_of_atoms": 0.625}, {"formula": "VCo2B4", "space_group": "Immm", "share_of_atoms": 0.312, "formation_energy_eV_per_atom": -0.513, "structure_is_from": "Alexandria"}, {"formula": "V3B4", "space_group": "P-4m2", "share_of_atoms": 0.062, "formation_energy_eV_per_atom": -0.882, "structure_is_from": "our own calculations"}], "energy_above_that_mixture_meV_per_atom": 73}, "structure": {"cell": {"a": 10.312}, "sites": [["V", "8c", 0.25, 0.25, 0.25], ["Co", "32f", 0.3806, 0.3806, 0.3806], ["Co", "48h", 0, 0.1704, 0.1704], ["B", "24e", 0.2746, 0, 0]], "relaxed_in": "r²SCAN", "before_relaxation": {"source": "a calculated one from the Alexandria database", "space_group": "Fm-3m", "cell": {"a": 10.361}, "sites": [["V", "8c", 0.25, 0.25, 0.25], ["Co", "32f", 0.3803, 0.3803, 0.3803], ["Co", "48h", 0, 0.1687, 0.1687], ["B", "24e", 0.2744, 0, 0]]}}, "run_times": {"relaxation_and_ground_state": ["The learned potential PET-OMat, first guess at the structure, which DFT may not use (28 atoms): 11 s on 4 vCPUs (AMD EPYC).", "r²SCAN single point (28 atoms, 4×4×4 k-mesh, spin-polarised): 2.2 min on 4 vCPUs (Intel Xeon).", "r²SCAN single point, 2 runs (28 atoms, 6×6×6 k-mesh, spin-polarised, light settings): 4.0 to 4.1 min each on 16 vCPUs.", "r²SCAN single point, 2 runs (28 atoms, 6×6×6 k-mesh, spin-polarised, light settings): 8.9 to 28 min each on 32 vCPUs (Intel Xeon).", "r²SCAN relaxation, 3 runs (28 atoms, spin-polarised): from 23 s (5×5×5 k-mesh, 6 steps) to 6.9 min (7×7×7 k-mesh, 5 steps) on 16 vCPUs (Intel Xeon), summing to 10 min.", "r²SCAN single point (28 atoms, 6×6×6 k-mesh, light settings): 18 s on 4 vCPUs (Intel Xeon).", "r²SCAN single point, 75 runs (spin-polarised): from 11 s (28 atoms, 7×7×7 k-mesh) to 10 min (28 atoms, 6×6×6 k-mesh, light settings) on 16 vCPUs, summing to 2.3 h.", "r²SCAN single point, with its SCF unconverged (28 atoms, 6×6×6 k-mesh, spin-polarised, light settings): 24 min on 16 vCPUs (Intel Xeon).", "r²SCAN single point with band energies (28 atoms, 7×7×7 k-mesh, bands at 47 k-points, spin-polarised): 42 s on 16 vCPUs (Intel Xeon).", "Together these used 68 vCPU-hours."]}}